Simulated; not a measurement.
{"title": "Diffusion of Ru through Os, by vacancies", "series": ["Guests in Os, on the host's site", "Ru in elemental metals, on the host's site"], "method": "Plane-wave PAW DFT in our DFT code, in a neutral periodic cell of the ideal crystal, of fixed size, at 0 K, with no zero-point energy or spin–orbit coupling. The learned potential PET-OMat-S 1.0 proposed starting structures, and gives none of the values. r²SCAN relaxed them with quicker settings: a 3×3×2 k-mesh, a smearing of 0.2 eV, coarser grids, larger cores for a host's late metals, and plane waves that fade out around 390 eV. r²SCAN's energies are single points at those structures, on a 6×6×5 mesh (interpolated from a coarser one) with that cutoff at 570 eV and a search for lower electronic and magnetic states, and are extrapolated from a smearing of 0.1 eV to none. PBEsol, RPBE and optB86b-vdW gave single points on the coarse mesh, with spin only where r²SCAN has moments and with those structures stretched to each one's own lattice, and take r²SCAN's correction for the mesh.", "search": "The potential found 7 forms and tried 38 paths between them. r²SCAN then made 8 relaxations, screened the saddles that could matter by single points, and made 16 climbing-image elastic bands, from bent starts. No saddle's vibrations were calculated. The search allows one vacancy, within 4.9 Å of the guest, and at most one host atom on a wrong site, so it leaves out clusters of vacancies. This is diffusion through the perfect lattice, while in a real film grain boundaries are often much faster.", "definitions": "The migration barrier is the highest saddle of the lowest path found on which the guest can travel without end, over the defect's lowest form. The pair has to travel as a whole, so the vacancy must also get round the guest, or leave it and come back. A binding energy is positive where the two attract. The activation energies are the highest saddle over the lone guest on its site, with and without the cost of making the vacancy, and hold at low temperature while few guests are paired. But where a vacancy costs less than the binding energy, most guests on these sites are paired in equilibrium, so the one with equilibrium vacancies counts from the pair, and equals the migration barrier. Clusters aren't allowed for. A guest that prefers another sort of site has to pay that difference too. A removed host atom joins the host. A relaxation volume is by how much the defect would swell the crystal at a fixed shape (which the bulk modulus also assumes), and directions are on the conventional cell's three axes.", "known_errors": "Against measurements, the main method's activation energies were 7% off on average (0.23 eV, and at worst 32% too low, for Pt in Pt) for self-diffusion in 9 metals, and 6% off on average (0.22 eV, and at worst 17% too high, for Al in Zr) for 14 solutes in Ni, W, Ti and Zr. Differences between guests in one host were off by 0.28 eV, which is 74% of their mean size, and 10 of the 11 over 0.3 eV had the right sign. That misses our mark for the differences. The barrier wasn't checked apart from the other terms. In tests, a final mesh 1.6 times as dense moved 9 barriers by 0.01 eV on average (0.4% of their size, and 0.03 eV at most), and 21 vacancies' formation energies by 0.03 eV on average (1.4% of their size, and 0.13 eV at most). Cells of twice the size moved 14 barriers by 0.09 eV on average (3.0% of their size, and 0.39 eV at most), and 12 vacancies' formation energies by 0.07 eV on average (2.3% of their size, and 0.29 eV at most). VASP in our DFT code's place moved 7 barriers by 0.01 eV on average (0.3% of their size, and 0.02 eV at most), and 4 vacancies' formation energies by 0.01 eV on average (0.3% of their size, and 0.02 eV at most). The search can miss a lower path or form. Of 53 routes that a test searched again, twice as hard and with other potentials, 4 ended with a saddle or a resting form over 0.1 eV lower, and 2 with one that much higher, by up to 23% of the barrier. Binding energies are less sure in proportion. The denser mesh moved 7 of them by 0.03 eV on average (9% of their size, and 0.06 eV at most), and the larger cells moved 10 by 0.04 eV (10%, and 0.14 eV at most).", "host": {"name": "Os", "structure": "hexagonal close-packed", "space_group": "P6_3/mmc (194)", "r²SCAN lattice constants, Å": [2.738, 2.738, 4.318], "r²SCAN bulk modulus, GPa": 427, "supercell": "96 sites, at least 10.95 Å from their images"}, "values": {"migration barrier, eV": {"r²SCAN": 3.22, "PBEsol": 3.26, "RPBE": 3.0, "optB86b-vdW": 3.09}, "vacancy's formation energy, eV": {"r²SCAN": 3.27, "PBEsol": 3.48, "RPBE": 3.08, "optB86b-vdW": 3.31}, "activation energy with equilibrium vacancies, eV": {"r²SCAN": 6.45, "PBEsol": 6.71, "RPBE": 6.04, "optB86b-vdW": 6.36}, "binding energy of the lowest pair, eV": {"r²SCAN": 0.04, "PBEsol": 0.04, "RPBE": 0.04, "optB86b-vdW": 0.04}, "activation energy at a fixed concentration of vacancies, eV": {"r²SCAN": 3.18, "PBEsol": 3.23, "RPBE": 2.96, "optB86b-vdW": 3.05}, "r²SCAN binding energy of a pair 4.71 Å apart, partly with the quicker settings, eV": 0.0, "the path's highest hop that moves the guest": {"in which": "the guest moves 2.73 Å", "its top over the lowest pair, eV": {"r²SCAN": 2.92, "PBEsol": 2.98, "RPBE": 2.72, "optB86b-vdW": 2.83}}, "directions": "That barrier is for travel within the (0 0 1) plane or any equivalent. A vacancy that goes further than 4.9 Å from the guest wasn't tried, and might open more directions at that barrier.", "migration barrier in all three dimensions (an upper bound), eV": {"r²SCAN": 3.36, "PBEsol": 3.41, "RPBE": 3.15, "optB86b-vdW": 3.23}, "agreement": "r²SCAN, PBEsol, RPBE and optB86b-vdW put the migration barrier from 3.00 to 3.26 eV, a spread of 8% of r²SCAN's value."}, "rates": {"about": "Each is log₁₀ of a rate in s⁻¹, as ν exp(−E/kT) with that functional's energy. ν is 3.3 THz, the frequency in a sine-shaped well of the limiting hop's r²SCAN height, length and mass. That leaves out the entropy and the number of equivalent hops, which can add two or more decades, and an error of 0.1 eV is 0.75 decades at 400 °C.", "one pair's passages over the highest saddle": {"100 °C": {"r²SCAN": -31.0, "PBEsol": -31.6, "RPBE": -28.0, "optB86b-vdW": -29.2}, "400 °C": {"r²SCAN": -11.6, "PBEsol": -11.9, "RPBE": -9.9, "optB86b-vdW": -10.6}, "800 °C": {"r²SCAN": -2.6, "PBEsol": -2.8, "RPBE": -1.6, "optB86b-vdW": -2.0}}, "one guest atom's, with equilibrium vacancies": {"100 °C": {"r²SCAN": -74.6, "PBEsol": -78.0, "RPBE": -69.0, "optB86b-vdW": -73.4}, "400 °C": {"r²SCAN": -35.8, "PBEsol": -37.7, "RPBE": -32.7, "optB86b-vdW": -35.1}, "800 °C": {"r²SCAN": -17.8, "PBEsol": -19.0, "RPBE": -15.8, "optB86b-vdW": -17.3}}}, "the lowest form, in r²SCAN": {"form": "The guest is on a site of Os, 0.01 Å from its centre. Empty site: Os (4.3 Å from the guest).", "guest's nearest atoms' distances, Å": {"Os": [2.66, 2.66, 2.66, 2.67, 2.67, 2.67, 2.73, 2.73, 2.73, 2.73, 2.73, 2.73]}, "guest's Bader charge, e": 0.1, "guest's Bader volume, Å³": 12.7, "guest's moment, μB": 0.0, "relaxation volume, Å³": -4.7, "atoms around the guest (x y z from it, Å)": "Os -1.33 -0.77 2.17; Os 0.00 1.54 2.17; Os 1.33 -0.77 2.17; Os 1.37 -0.79 -2.15; Os -1.37 -0.79 -2.15; Os 0.00 1.58 -2.15; Os -1.37 -2.36 0.02; Os 2.73 -0.01 0.02; Os 1.37 -2.36 0.02; Os 1.36 2.37 0.02; Os -1.36 2.37 0.02; Os -2.73 -0.01 0.02"}, "the highest saddle, in r²SCAN": {"on a hop in which": "an atom of Os moves 2.73 Å", "that atom's nearest atoms' distances, Å": {"Ru": [2.4], "Os": [2.47, 2.47, 2.58, 2.82, 2.83, 2.83, 2.83]}, "guest's nearest atoms' distances, Å": {"Os": [2.4, 2.58, 2.58, 2.61, 2.61, 2.7, 2.7, 2.7, 2.7, 2.77, 2.77]}, "guest's Bader charge, e": 0.06, "guest's Bader volume, Å³": 12.5, "guest's moment, μB": 0.0, "relaxation volume, Å³": -1.5, "atoms around the guest (x y z from it, Å)": "Os 2.08 1.20 0.00; Os -1.21 -0.70 -2.17; Os -1.21 -0.70 2.17; Os -1.21 -2.31 0.00; Os -2.61 0.11 0.00; Os 1.59 -0.63 2.09; Os 0.25 1.69 -2.09; Os 1.59 -0.63 -2.09; Os 0.25 1.69 2.09; Os 1.56 -2.28 0.00; Os -1.20 2.50 0.00"}, "path": {"about": "Energies here are r²SCAN's with the quicker settings, over form A, which is the lowest with the final ones. These hops can be repeated without end, and each round advances the guest by 2.37 Å along [1 -1 0] on average.", "forms": {"A": {"energy, eV": 0.0, "form": "The guest is on a site of Os, 0.01 Å from its centre. Empty site: Os (4.3 Å from the guest)."}, "B": {"energy, eV": 0.03, "form": "The guest is on a site of Os, 0.0 Å from its centre. Empty site: Os (4.7 Å from the guest)."}, "C": {"energy, eV": 0.04, "form": "The guest is on a site of Os, 0.01 Å from its centre. Empty site: Os (2.7 Å from the guest)."}}, "hops": [{"from": "B", "to": "C", "in which": "an atom of Os moves 2.72 Å", "top, eV": 3.26}, {"from": "C", "to": "C", "in which": "an atom of Os moves 2.73 Å", "top, eV": 3.26}, {"from": "C", "to": "C", "in which": "the guest moves 2.73 Å", "top, eV": 2.95}, {"from": "C", "to": "B", "in which": "an atom of Os moves 2.72 Å", "top, eV": 3.26}]}, "run_times": ["r²SCAN relaxation of the perfect supercell, in our DFT code (96 atoms): 90 s on 16 vCPUs (AMD EPYC).", "r²SCAN single points at the full cutoff, on the fine mesh with a search for lower electronic states, and on the coarse mesh, in our DFT code, 4 runs (95 to 96 atoms): 1,053 to 1,984 s each on 16 vCPUs (AMD EPYC, Intel Xeon).", "single points in PBEsol, RPBE, optB86b-vdW, in our DFT code, 3 runs (95 to 96 atoms): 238 to 456 s each on 8 vCPUs (AMD EPYC, Intel Xeon).", "relaxations of a reference crystal or molecule in each functional, in our DFT code, 4 runs (2 atoms): 12 to 20 s each on 8 vCPUs (AMD EPYC).", "a search for forms and paths with the learned potential PET-OMat-S 1.0, which only proposes structures (95 atoms): 407 s on 8 vCPUs (AMD EPYC).", "a stretch of the search for the lowest path, which is many r²SCAN relaxations and elastic bands, in our DFT code, 4 runs (95 atoms): 4 to 3,872 s each on 16 vCPUs (AMD EPYC, Intel Xeon).", "r²SCAN single points at the full cutoff, on the fine mesh with a search for lower electronic states, and on the coarse mesh, in our DFT code, 7 runs (95 atoms): 776 to 1,276 s each on 32 vCPUs (AMD EPYC, Intel Xeon).", "single points in PBEsol, RPBE, optB86b-vdW, in our DFT code (95 atoms): 2,970 s on 16 vCPUs (AMD EPYC).", "a search for single sites' forms with the learned potential PET-OMat-S 1.0, which only proposes structures, 2 runs (95 to 96 atoms): 29 to 122 s each on 4 vCPUs (AMD EPYC, Intel Xeon).", "r²SCAN relaxations of one site, in our DFT code, 2 runs (95 to 96 atoms): 135 to 346 s each on 8 vCPUs (AMD EPYC)."]}